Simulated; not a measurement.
{"formula": "KNa2ZnF5", "space_group": "Immm", "property": "orbital make-up of the electronic states", "method": {"name": "r²SCAN, with Löwdin's projections of the states", "program": "our DFT code", "known_error": "In our tests on 61 crystals, our DFT code and VASP agreed within 0.05 eV on a centre and 1 point on a share nine times in ten, but another choice of orbitals often changes a share by 10 to 60% of itself, and typically moves a centre by 0.1 eV, or by 0.3 for an early metal's d and 0.7 for a metal's p."}, "notes": ["Our DFT code projects the states on free atoms' orbitals, made orthogonal by Löwdin's method, and our own script averages over energy, so counts and shares are approximate.", "A shell's centre is the mean energy of the middle 80% of its filled states, over all its element's atoms, and its marks are the means around their 10% and 90% points. Its count includes its share of the bonds, so a formally empty shell has one too.", "What a shell has below the lowest energy that is counted, as in the 2s bands of N, O and F, is left out, so its count can be short.", "In our tests against measurement (in arXiv:1505.05245 and arXiv:2007.11150), r²SCAN put the d states of Zn and Cd 1.6 to 3.2 eV too high.", "Energies are from the valence-band top, and states are counted down to −12 eV, or −17 for K 3p and Zn 3d. A shell may have gaps between its marks, so its centre is a mean and needn't be a level. Weight in a distant band can pull a mark far out, and the centre too.", "The shares of the highest filled and the lowest empty state are means over any states that are degenerate with them. Those within 0.3 eV can differ, since a flatter band nearby can outweigh that state.", "The remaining notes are on the crystal's structure and ground state.", "The gap of a halide in r²SCAN is typically 25 to 35% too narrow, by our tests."], "caution": "Some of these results are doubtful; see the notes after them.", "structure": {"cell": {"a": 3.925, "b": 5.753, "c": 10.922}, "sites": [["K", "2a", 0, 0, 0], ["Na", "4j", 0.5, 0, 0.2868], ["Zn", "2c", 0.5, 0.5, 0], ["F", "2d", 0.5, 0, 0.5], ["F", "8l", 0, 0.2388, 0.3639]], "relaxed_in": "r²SCAN", "starting_structure": "a calculated one from the Alexandria database"}, "values": {"filled_shells": {"K 3p": {"electrons_per_atom": 6.0, "centre_eV": -11.14, "lower_mark_eV": -11.2, "upper_mark_eV": -11.0}, "Zn 3d": {"electrons_per_atom": 10.0, "centre_eV": -3.05, "lower_mark_eV": -4.4, "upper_mark_eV": -0.8}, "F 2p": {"electrons_per_atom": 5.8, "centre_eV": -2.37, "lower_mark_eV": -4.4, "upper_mark_eV": -1.1}}, "shares_within_0.3_eV_of_the_valence_band_top_percent": {"F 2p": 57, "Zn 3d": 42, "the rest": 1}, "shares_within_0.3_eV_of_the_conduction_band_bottom_percent": {"F 2p": 3, "the rest": 97}, "shares_of_the_highest_filled_state_percent": {"F 2p": 56, "Zn 3d": 44, "the rest": 1}, "shares_of_the_lowest_empty_state_percent": {"F 2p": 1, "the rest": 99}}, "ground_state": {"method": "r²SCAN", "program": "our DFT code", "energy_above_hull_meV_per_atom": 44, "magnetic_order": "none"}, "notes_on_the_results": {"notes": ["The highest energy at which K 3p holds most of the states is −10.95 eV, and the next band begins 4.70 eV above that.", "The rest of the states lies in shells that aren't named, such as most elements' outer s, or in no orbital, as between the atoms. At the conduction-band bottom it is so large that the named shells are a poor description. Most metals' empty p shells aren't projected on, so their neighbours' counts and shares take in part of that weight."]}, "run_times": {"this_property": ["Our DFT code, r²SCAN single point with density of states (9 atoms, 7×7×7 k-mesh, 15×15×15 k-mesh for the density of states): 23 s on 16 vCPUs (Intel Xeon)."]}}